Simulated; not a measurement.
{"formula": "ThVO4Br", "space_group": "C2/m", "property": "band gap", "method": {"name": "HSE06, without phonons or spin–orbit coupling, but for the values that name the coupling", "program": "dft", "known_error": "In our tests on 25 oxides of early transition metals to which it gave 2 to 4 eV, HSE06 missed the measured gap, mostly an edge of absorption, by 0.4 eV on average, and was usually too wide."}, "notes": ["HSE06's band edges were sought on its k-mesh, at points where the ground state's bands lie at or near their edges, and where its own levels pointed to a narrower gap. So a place that symmetry doesn't fix is usually taken from those bands, and is only rough.", "The change that spin–orbit coupling makes to the gap is from HSE06 made self-consistent with it.", "Coordinates of k are in the reciprocal axes of the conventional cell."], "structure": {"cell": {"a": 10.499, "b": 7.199, "c": 6.871, "beta": 105.12}, "sites": [["Th", "4i", 0.2425, 0, 0.1358], ["V", "4i", 0.3642, 0, 0.7329], ["O", "4i", 0.2917, 0, 0.4833], ["O", "4i", 0.4709, 0, 0.2245], ["O", "8j", 0.1891, 0.3175, 0.1406], ["Br", "4i", 0.0187, 0, 0.7546]], "relaxed_in": "r²SCAN", "starting_structure": "a calculated one from the Alexandria database"}, "values": {"band_gap_eV": 2.88, "gap_type": "indirect", "valence_top_at": "Γ", "conduction_bottom_at": "zone-boundary point k = (0, 0, 0.5)", "least_direct_gap_eV": 3.01, "least_direct_gap_at": "near k = (0, 0.25, 0)", "band_gap_with_spin_orbit_eV": 2.84, "least_direct_gap_with_spin_orbit_eV": 2.98}, "ground_state": {"method": "r²SCAN", "program": "dft", "energy_above_hull_meV_per_atom": 0, "band_gap_eV": 2.09, "band_gap_with_spin_orbit_eV": 2.05, "magnetic_order": "none"}, "run_times": {"this_property": ["HSE06 single point with band energies, 2 runs (14 atoms): 13 s (18 k-points, bands at 1 k-point) and 38 s (48 k-points, bands at 4 k-points) on 16 vCPUs (Intel Xeon).", "HSE06+SOC single point with band energies (14 atoms, 18 k-points, bands at 1 k-point): 1.9 min on 16 vCPUs (Intel Xeon).", "Together these used 44 vCPU-minutes."]}}